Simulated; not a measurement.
{"formula": "Ba3Ag2Al4", "space_group": "C2/m", "property": "optical response and colour of a metal", "method": {"name": "r²SCAN", "program": "dft", "known_error": "In our tests on 21 metals, its reflectance near 633 nm missed the measured one by 4 percentage points in the median, but by 19 to 28 in copper, TiN and AuAl₂, and in an earlier test by 38 in VN."}, "notes": ["The spectrum is that of independent particles, without local fields or spin–orbit coupling. The free electrons' damping isn't calculated, but taken as 0.1 eV. The transitions between bands are smeared by 0.1 eV, and their lifetimes, which would smooth peaks and dips, are left out.", "A reflectance is a flat surface's at normal incidence, and the colour is that of its mirror reflection in daylight. They and ε are means over polarisations. The film is free-standing and has that mean ε, and the sunlight is AM1.5G. The sphere is far smaller than the wavelength, and a value for a range is a mean over photon energy. The dip is the lowest clear local minimum from 390 to 750 nm, and its place is only rough.", "r²SCAN puts the filled d bands of Ag too high, so any transitions from them begin too low, in a true metal by some tenths of an eV.", "The lowest plasmon is taken as the first energy at which ε₁ rises through zero with an ε₂ under 2, or under 5 if that zero is sharp. The strongest peak of energy loss can lie far higher. Over 8 eV ε₁ often grazes zero, so the plasmon can be many eV wide, and another zero could have counted. Its energy hasn't been tested against measurement."], "structure": {"cell": {"a": 12.379, "b": 4.555, "c": 10.838, "beta": 117.71}, "sites": [["Ba", "2a", 0, 0, 0], ["Ba", "4i", 0.4348, 0, 0.3067], ["Ag", "4i", 0.2823, 0, 0.7055], ["Al", "4i", 0.2033, 0, 0.4289], ["Al", "4i", 0.2615, 0, 0.9428]], "relaxed_in": "r²SCAN", "starting_structure": "a calculated one from the Alexandria database"}, "values": {"unscreened_plasma_energy_of_free_electrons_eV": 2.48, "least_unscreened_plasma_energy_over_polarisations_eV": 1.78, "polarisation_of_plasmon_and_onset": "in the direction in which the crystal conducts best", "lowest_plasmon_eV": 9.34, "interband_onset_eV": null, "reflectance_percent": {"450 nm": 50, "550 nm": 45, "633 nm": 48, "650 nm": 48}, "permittivity_at_633_nm": {"ε1": 0.86, "ε2": 15}, "dip_in_reflectance": {"wavelength_nm": 540, "reflectance_percent": 45}, "interband_ε2": {"0.5 eV": 35, "0.75 eV": 32, "1 eV": 28, "1.25 eV": 19, "1.5 eV": 16, "2 eV": 15, "3 eV": 10, "5 eV": 4.2}, "colour_CIELAB": {"L*": 74, "a*": 3, "b*": -4, "C*": 5}, "sunlight_absorbed_by_an_opaque_piece_percent": 49, "daylight_through_a_10_nm_film_percent": 32, "width_of_hyperbolic_range_eV": 0.0, "absorption_of_a_small_sphere_in_water_um2_per_um3": {"400 to 700 nm": 19, "700 to 1350 nm": 6.7}, "mean_interband_ε2_from_800_to_2500_nm": 25}, "ground_state": {"method": "r²SCAN", "program": "dft", "energy_above_hull_meV_per_atom": 64, "magnetic_order": "none"}, "notes_on_the_results": {"notes": ["The free electrons' plasma energy is 2.48 eV (3.2 along b, 2.2 at 5° from c and 1.8 nearly perpendicular to the bc plane). The plasmon is given for light polarised in the direction in which the crystal conducts best. With the transitions between bands, the lowest plasmon lies at 9.34 eV, where that polarisation's ε₁ rises through zero and ε₂, with the free electrons' part, is 0.75.", "For light polarised in the direction in which the crystal conducts best, the ε₂ of the transitions between bands is already over 1 at 0.3 eV, the lowest energy that is looked at, so no onset is given. A clear window, in which it stays under 1 just above the plasmon, is looked for only where the plasmon lies under 5 eV.", "At 633 nm, by axis, ε is −1.8 + 14i along b, −0.71 + 17i at 29° from c and 5.1 + 14i at 57° from a. Depending on the polarisation, the reflectance runs from 42 to 51%, a contrast of 8 points by the unrounded values.", "The absorption of a small sphere of it in water has no strong, clear peak between 0.5 and 5 eV, but rises to 111 μm² per μm³ by 5 eV. The sphere's plasmon needs ε₁ near −3.5 and a small ε₂.", "From 0.42 eV to 3.59 eV, ε₁ is negative for one polarisation and positive for another, and that is the widest of several such stretches. But to count as hyperbolic it has to be larger in size than ε₂ in both, and no such range is 0.05 eV wide. Within that stretch it comes nearest at 1.40 eV, where ε is −11 + 17i along b and 10 + 12i nearly perpendicular to the bc plane."]}, "run_times": {"this_property": ["r²SCAN single point with independent-particle optics (9 atoms, 240 k-points, 120-point k-mesh for the optics, 131 bands, k·p interpolation between the k-points): 2.8 min on 4 vCPUs (AMD EPYC)."]}}